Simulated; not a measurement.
{"formula": "InGa3As4", "space_group": "P-43m", "property": "band gap under pressure", "method": {"name": "r²SCAN+rVV10, from cells of slightly less and more volume with the shape and atoms relaxed, at 0 K", "program": "dft", "known_error": "In our tests of r²SCAN on nine mostly stiff crystals without moments, the gap's dE/d ln V was on average 1.0 eV from the measured one and its dE/dP 7 meV per GPa, though a soft crystal's error per GPa can be many times that."}, "caution": "The crystal's structure or ground state is in some doubt; see the notes after the results.", "values": {"gap_slope_with_pressure_meV_per_GPa": 93.6, "gap_slope_with_log_volume_eV": -6.58, "least_direct_gap_slope_with_log_volume_eV": -6.58, "hydrostatic_bulk_modulus_GPa": 70.3}, "structure": {"cell": {"a": 5.757}, "sites": [["In", "1a", 0, 0, 0], ["Ga", "3c", 0, 0.5, 0.5], ["As", "4e", 0.2596, 0.2596, 0.2596]], "relaxed_in": "r²SCAN+rVV10", "starting_structure": "an ordered model of a disordered alloy, made by putting other elements into a structure from the Materials Project or the Crystallography Open Database and relaxing it with the learned potential PET-OMat"}, "ground_state": {"method": "r²SCAN+rVV10", "program": "dft", "energy_above_hull_meV_per_atom": 20, "band_gap_eV": 0.62, "magnetic_order": "none"}, "notes_on_the_results": {"notes": ["With 2% less and more volume (steps of 0.02 in ln V), and the shape and atoms relaxed, the pressure changes by +1.47 and −1.34 GPa, which is a bulk modulus of 70.3 GPa.", "The r²SCAN+rVV10 gap changes by +131 meV when squeezed and by −132 meV when stretched, so dE/d ln V is −6.58 eV and dE/dP is 93.6 meV per GPa.", "The gap stays direct, so the least direct gap has nearly the same slope.", "The remaining notes are on the crystal's structure and ground state.", "At its size, the gap in r²SCAN+rVV10 is typically 20 to 40% too narrow, by our tests, and can be under half the real one."]}, "run_times": {"this_property": ["r²SCAN+rVV10 relaxation in a fixed cell, 3 runs (8 atoms, 256 k-points): from 12 s (1 step) to 19 s (3 steps) on 4 vCPUs (Intel Xeon), summing to 49 s.", "r²SCAN+rVV10 single point with band energies, 3 runs (8 atoms, bands at 26 k-points): from 9 s (108 k-points) to 13 s (128 k-points) on 4 vCPUs (Intel Xeon), summing to 34 s.", "Together these used 5.5 vCPU-minutes."]}}